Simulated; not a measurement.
{"formula": "Hf4AgZn", "space_group": "P4/mmm", "property": "orbital make-up of the electronic states", "method": {"name": "r²SCAN, with Löwdin's projections of the states", "program": "our DFT code", "known_error": "In our tests on 61 crystals, our DFT code and VASP agreed within 0.05 eV on a centre and 1 point on a share nine times in ten, but another choice of orbitals often changes a share by 10 to 60% of itself, and typically moves a centre by 0.1 eV, or by 0.3 for an early metal's d and 0.7 for a metal's p."}, "notes": ["Our DFT code projects the states on free atoms' orbitals, made orthogonal by Löwdin's method, and our own script averages over energy, so counts and shares are approximate.", "A shell's centre is the mean energy of the middle 80% of its filled states, over all its element's atoms, and its marks are the means around their 10% and 90% points. Its count includes its share of the bonds, so a formally empty shell has one too.", "In our tests against measurement (in arXiv:1505.05245 and arXiv:2007.11150), r²SCAN put the d states of Zn and Cd 1.6 to 3.2 eV too high.", "Energies are from the Fermi level, and states are counted down to −12 eV, or −17 for Hf 5d and Zn 3d. A shell may have gaps between its marks, so its centre is a mean and needn't be a level. Weight in a distant band can pull a mark far out, and the centre too.", "Densities of states are of both spins, and are converged to about 5%, except beside narrow peaks and in dips. Those at the Fermi level are averaged over about 0.1 eV, so beside a steep edge they take in its tail.", "The rest of the states lies in shells that aren't named, such as most elements' outer s, or in no orbital, as between the atoms. Most metals' empty p shells aren't projected on, so their neighbours' counts and shares take in part of that weight.", "These states are calculated without spin–orbit coupling, which would split Hf 5d."], "structure": {"cell": {"a": 3.22, "c": 11.565}, "sites": [["Hf", "2g", 0, 0, 0.3465], ["Hf", "2h", 0.5, 0.5, 0.1695], ["Ag", "1a", 0, 0, 0], ["Zn", "1d", 0.5, 0.5, 0.5]], "relaxed_in": "r²SCAN", "starting_structure": "a calculated one, made by putting other elements into a structure from the Materials Project or the Crystallography Open Database and relaxing it with the learned potential PET-OMat"}, "values": {"filled_shells": {"Hf 5d": {"electrons_per_atom": 3.1, "centre_eV": -1.83, "lower_mark_eV": -4.6, "upper_mark_eV": -0.6}, "Ag 4d": {"electrons_per_atom": 9.7, "centre_eV": -5.53, "lower_mark_eV": -6.1, "upper_mark_eV": -4.5}, "Zn 3d": {"electrons_per_atom": 9.9, "centre_eV": -7.47, "lower_mark_eV": -7.6, "upper_mark_eV": -7.3}}, "states_at_the_fermi_level_per_eV_per_atom": 0.51, "mean_states_per_eV_per_atom_in_ranges_from_the_fermi_level": {"−1.5 to 0 eV": 0.82, "−0.3 to 0 eV": 0.43, "0 to 0.3 eV": 0.6, "0 to 1.5 eV": 0.68}, "shares_at_the_fermi_level_percent": {"Hf 5d": 72, "Ag 4d": 1, "the rest": 27}, "states_at_the_fermi_level_per_eV_per_atom_of_its_element": {"Hf 5d": 0.55, "Ag 4d": 0.044, "Zn 3d": 0.013}}, "ground_state": {"method": "r²SCAN", "program": "our DFT code", "energy_above_hull_meV_per_atom": 0, "magnetic_order": "none"}, "notes_on_the_results": {"notes": ["Within 1.5 eV of the Fermi level the density of states, per eV and atom and averaged over about 0.1 eV, is highest (1.51) at −1.00 eV. It stays above half of that from −1.73 to −0.78 eV, which reaches beyond those 1.5 eV. Within 1.5 eV of the Fermi level it is lowest (0.42) at −0.10 eV."]}, "run_times": {"this_property": ["Our DFT code, r²SCAN single point with density of states (6 atoms, 363 k-points, 2,400-point k-mesh for the density of states): 48 s on 4 vCPUs (AMD EPYC)."]}}